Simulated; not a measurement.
{"formula": "ScTa5C4", "space_group": "C2/m", "property": "electric field gradients and quadrupole couplings", "method": {"name": "r²SCAN", "program": "dft", "known_error": "In our tests on 74 crystals, 83 quadrupole couplings of various elements lay typically 10% from the measured ones, and within 25% four times in five, though small ones can be far off."}, "notes": ["The gradients are for atoms at rest. Vzz is the tensor's principal value of largest size. A coupling is the size of eQVzz/h, for the isotope's tabulated quadrupole moment Q (Stone, IAEA, INDC(NDS)-0833, 2021). A site's number counts its element's sites in the structure's order.", "Spin–orbit coupling is left out, which can move the gradients at and beside Ta. In our tests it moved some heavy elements' by next to nothing, and Bi's in Bi₂Se₃ by over half."], "structure": {"cell": {"a": 13.601, "b": 3.136, "c": 6.344, "beta": 104.69}, "sites": [["Sc", "2a", 0, 0, 0], ["Ta", "2c", 0, 0, 0.5], ["Ta", "4i", 0.3316, 0, 0.675], ["Ta", "4i", 0.338, 0, 0.1552], ["C", "4i", 0.17, 0, 0.0886], ["C", "4i", 0.4949, 0, 0.7381]], "relaxed_in": "r²SCAN", "starting_structure": "a calculated one from the Alexandria database"}, "values": {"sites": {"Sc": {"Vzz_1e21_V_per_m2": -0.77, "asymmetry": 0.57, "Vzz_axis": "towards a neighbouring C", "isotope": "45Sc", "quadrupole_coupling_size_MHz": 4.11, "highest_NQR_line_MHz": 0.851}, "Ta1": {"Vzz_1e21_V_per_m2": 35.2, "asymmetry": 0.14, "isotope": "181Ta", "quadrupole_coupling_size_MHz": 2699, "highest_NQR_line_MHz": 577}, "Ta2": {"Vzz_1e21_V_per_m2": 10.9, "asymmetry": 0.44, "isotope": "181Ta", "quadrupole_coupling_size_MHz": 833, "highest_NQR_line_MHz": 175}, "Ta3": {"Vzz_1e21_V_per_m2": -15.9, "asymmetry": 0.05, "isotope": "181Ta", "quadrupole_coupling_size_MHz": 1221, "highest_NQR_line_MHz": 262}, "C1": {"Vzz_1e21_V_per_m2": 0.53, "asymmetry": 0.09}, "C2": {"Vzz_1e21_V_per_m2": -0.35, "asymmetry": 0.72}}}, "ground_state": {"method": "r²SCAN", "program": "dft", "energy_above_hull_meV_per_atom": 103, "magnetic_order": "none"}, "notes_on_the_results": {"notes": ["At Ta1, Ta2, Ta3, C1 and C2, a coarser mesh of k-points may change the gradient by up to a quarter, or by 0.04 × 10²¹ V/m² where it is small."]}, "run_times": {"this_property": ["r²SCAN single point with electric field gradients, 2 runs (10 atoms): 15 s (1,440 k-points) and 29 s (3,159 k-points) on 16 vCPUs (AMD EPYC)."]}}